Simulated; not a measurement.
{"formula": "Cs2TlScBr6", "space_group": "R-3", "property": "relaxed structure and formation energy", "method": {"name": "r²SCAN+rVV10", "program": "our DFT code"}, "notes": ["A learned potential took the relaxation's first steps, and DFT finished it. No distortion of lower symmetry was looked for, except any that an order of spins or orbitals brings, so the crystal may be unstable against one.", "The values with spin–orbit coupling rest on a further run, with no atom moved. All the others leave it out. In our tests on six compounds, our DFT code and VASP differed by 0.01 eV per atom on average in the coupling's effect on the formation energy.", "The hull is built from a list of measured and predicted phases of these elements, in the same method. Most of those were relaxed by a learned potential and then loosely by DFT, which in a few left the potential's cell as it was.", "In our tests the cohesive energies of 22 transition metals missed by 0.4 eV per atom on average, and a compound carries its elements' errors in proportion.", "Without spin–orbit coupling, which lowers free atoms of Tl, Pb, Bi and Po, the cohesive energy is too high.", "The formation energy is relative to bcc Cs, hcp Tl, hcp Sc (ferromagnetic in r²SCAN+rVV10, unlike the real metal; the moments lower that metal by about 40 meV per Sc atom) and solid Br₂.", "The gap of a halide in r²SCAN+rVV10 is typically 25 to 35% too narrow, by our tests.", "With spin–orbit coupling a gap in r²SCAN+rVV10 is usually too narrow, so it needn't be nearer the real one than the gap without."], "structure": {"cell": {"a": 8.298, "c": 18.713}, "sites": [["Cs", "6c", 0, 0, 0.2479], ["Tl", "3a", 0, 0, 0], ["Sc", "3b", 0, 0, 0.5], ["Br", "18f", 0.04, 0.4585, 0.2476]], "relaxed_in": "r²SCAN+rVV10", "before_relaxation": {"source": "a calculated one from the Open Quantum Materials Database", "space_group": "R-3", "cell": {"a": 8.431, "c": 19.039}, "sites": [["Cs", "6c", 0, 0, 0.2478], ["Tl", "3a", 0, 0, 0], ["Sc", "3b", 0, 0, 0.5], ["Br", "18f", 0.0432, 0.4549, 0.2471]]}}, "values": {"formation_energy_eV_per_atom": -1.828, "energy_above_hull_meV_per_atom": 25, "cohesive_energy_eV_per_atom": 3.53, "band_gap_eV": 3.23, "gap_is_direct": false, "least_direct_gap_eV": 3.24, "density_g_per_cm3": 4.44, "volume_Å3_per_atom": 37.2, "magnetic_order": "none", "formation_energy_with_spin_orbit_eV_per_atom": -1.809, "band_gap_with_spin_orbit_eV": 3.13, "least_direct_gap_with_spin_orbit_eV": 3.14, "dimensions_of_bonding": 3, "is_polar": false, "nearest_neighbours_Å": {"Sc–Br": 2.65, "Tl–Br": 3.17, "Cs–Br": 3.65}, "neighbours": {"Cs": "9 Br (3 at 3.65, 3 at 3.87 and 3 at 4.08 Å) [3 more Br at 4.67 Å]", "Tl": "6 Br at 3.17 Å [TlBr₆ octahedron, angles 83 to 97°]", "Sc": "6 Br at 2.65 Å [ScBr₆ octahedron]", "Br": "1 Sc at 2.65 Å, 1 Tl at 3.17 Å (Sc–Br–Tl 159°) and 3 Cs (1 at 3.65, 1 at 3.87 and 1 at 4.08 Å)"}, "lowest_mixture_of_other_formulas": [{"formula": "Cs3Sc2Br9", "space_group": "P6_3/mmc", "share_of_atoms": 0.7, "formation_energy_eV_per_atom": -2.08, "structure_is_from": "the Materials Project"}, {"formula": "TlBr", "space_group": "Pm-3m", "share_of_atoms": 0.2, "formation_energy_eV_per_atom": -0.954, "structure_is_from": "the Materials Project"}, {"formula": "CsBr", "space_group": "Pm-3m", "share_of_atoms": 0.1, "formation_energy_eV_per_atom": -2.06, "structure_is_from": "the Materials Project"}], "energy_above_that_mixture_meV_per_atom": 25}, "notes_on_the_results": {"notes": ["Through its 6 Br, Tl shares corners with 6 Sc. Through its 6 Br, Sc shares corners with 6 Tl. That count leaves out Cs.", "Another structure of this formula, one from the Materials Project in space group Fm-3m, lies 8 meV per atom above the crystal.", "No moments survive from a start with parallel spins.", "The band gap is indirect, from the zone-boundary point k = (0.5, 0, 0.5) to the zone-boundary point k = (0, 0, 1.5). The least direct gap lies at the zone-boundary point k = (0.5, 0, 0.5). Here k is in the reciprocal axes of the conventional cell."], "on_the_method": {"known_error": "On compounds with a large volume per atom in our tests, it missed measured formation enthalpies by 0.06 eV per atom and volumes by 1.7% on average. Its competing phases and elements may have used any of our builds. Put on one zero, their energies agreed within 0.13 meV per atom in nine of ten, but about one magnetic run in fifty ended in another state."}}, "run_times": {"relaxation_and_ground_state": ["The learned potential PET-MAD, first guess at the structure, which DFT may not use (10 atoms): 11 s on 4 vCPUs (AMD EPYC).", "Our DFT code, r²SCAN+rVV10 single point, 2 runs (10 atoms, 3×3×3 k-mesh): 7 s and 11 s (spin-polarised) on 4 vCPUs (Intel Xeon).", "Our DFT code, r²SCAN+rVV10 relaxation (10 atoms, 3×3×3 k-mesh, 6 steps): 9 s on 4 vCPUs (AMD EPYC).", "Our DFT code, r²SCAN+rVV10 relaxation (10 atoms, 5×5×5 k-mesh, 2 steps): 8 s on 16 vCPUs (AMD EPYC).", "Our DFT code, r²SCAN+rVV10 single point with band energies (10 atoms, 3×3×3 k-mesh, bands at 48 k-points): 5 s on 16 vCPUs (AMD EPYC).", "Our DFT code, r²SCAN+rVV10 single point with band energies (10 atoms, 3×3×3 k-mesh, bands at 27 k-points): 8 s on 4 vCPUs (AMD EPYC).", "Our DFT code, r²SCAN+rVV10+SOC single point with band energies, 2 runs (10 atoms, 3×3×3 k-mesh): 4 s (with a search for the band edges over many further k-points) and 8 s (bands at 8 k-points) on 16 vCPUs.", "Together these used 9.7 vCPU-minutes."]}}